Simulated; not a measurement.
{"formula": "Y8Pt", "space_group": "P-62m", "property": "relaxed structure and formation energy", "method": {"name": "r²SCAN", "program": "dft", "known_error": "On alloys and other crystals with few anions or none in our tests, it missed measured formation enthalpies by 0.05 eV per atom and volumes by 1.5% on average. Its competing phases and elements may have used any of our builds. Put on one zero, their energies agreed within 0.13 meV per atom in nine of ten, but about one magnetic run in fifty ended in another state."}, "notes": ["A learned potential took the relaxation's first steps, and DFT finished it. No distortion of lower symmetry was looked for, except any that an order of spins or orbitals brings, so the crystal may be unstable against one.", "The values with spin–orbit coupling rest on a further run, with no atom moved and the spins started along c. All the others leave it out.", "The hull is built from a list of measured and predicted phases of these elements, in the same method. Most of those were relaxed by a learned potential and then loosely by DFT, which in a few left the potential's cell as it was.", "In our tests the cohesive energies of 22 transition metals missed by 0.4 eV per atom on average, and a compound carries its elements' errors in proportion.", "The states at the Fermi level are averaged over about 0.1 eV.", "A label such as Y1 counts that element's sites, in the structure's order.", "The formation energy is relative to hcp Y (ferromagnetic in r²SCAN, unlike the real metal; the moments lower that metal by about 40 meV per Y atom) and fcc Pt.", "Our list of phases has no other structure of this formula, so none was compared."], "caution": "Some of these results are doubtful; see the notes after them.", "values": {"formation_energy_eV_per_atom": -0.299, "energy_above_hull_meV_per_atom": 37, "cohesive_energy_eV_per_atom": 4.59, "band_gap_eV": 0.0, "states_at_fermi_level_per_eV_per_atom": 0.95, "unenhanced_sommerfeld_coefficient_mJ_per_K2_per_mol_of_atoms": 2.23, "density_g_per_cm3": 5.49, "volume_Å3_per_atom": 30.45, "magnetic_order": "ferromagnetic", "kind_of_order_is_decided_in_this_method": false, "formation_energy_with_spin_orbit_eV_per_atom": -0.294, "band_gap_with_spin_orbit_eV": 0.0, "states_at_fermi_level_with_spin_orbit_per_eV_per_atom": 1.16, "dimensions_of_bonding": 3, "is_polar": false, "nearest_neighbours_Å": {"Y–Pt": 2.9, "Y–Y": 3.4}, "neighbours": {"Y1": "11 Y (6 at 3.40, 3 at 3.58 and 2 at 3.73 Å)", "Y2": "2 Pt at 2.90 Å (80° apart) and 12 Y at 3.58 to 3.87 Å", "Y3": "12 Y at 3.40 to 3.87 Å and 1 Pt at 3.60 Å", "Pt": "9 Y (6 at 2.90 and 3 at 3.60 Å)"}, "shortest_distances_of_other_pairs_Å": {"Pt–Pt": 3.73}, "lowest_mixture_of_other_formulas": [{"formula": "Y", "share_of_atoms": 0.556}, {"formula": "Y3Pt", "space_group": "Pnma", "share_of_atoms": 0.444, "formation_energy_eV_per_atom": -0.756, "structure_is_from": "the Materials Project"}], "energy_above_that_mixture_meV_per_atom": 37}, "structure": {"cell": {"a": 9.21, "c": 3.731}, "sites": [["Y", "2c", "1/3", "2/3", 0], ["Y", "3f", 0.2405, 0, 0], ["Y", "3g", 0.6087, 0, 0.5], ["Pt", "1b", 0, 0, 0.5]], "relaxed_in": "r²SCAN", "before_relaxation": {"source": "a calculated one from the Open Quantum Materials Database", "space_group": "P-62m", "cell": {"a": 9.161, "c": 3.708}, "sites": [["Y", "2c", "1/3", "2/3", 0], ["Y", "3f", 0.2447, 0, 0], ["Y", "3g", 0.6124, 0, 0.5], ["Pt", "1b", 0, 0, 0.5]]}}, "notes_on_the_results": {"notes": ["The relaxed crystal is itself among the listed phases, one from OQMD.", "The magnetic order is undecided, since the lowest states are too close to rank with confidence. DFT often gives a metal weak moments that the real one lacks, so this one's may not be real.", "Spin–orbit coupling's change in the states at the Fermi level is so large that it may come from a sharp peak in the density of states, and is then unreliable."]}, "run_times": {"relaxation_and_ground_state": ["The learned potential PET-MAD, first guess at the structure, which DFT may not use (9 atoms): 15 s on 4 vCPUs (Intel Xeon).", "r²SCAN single point, 11 runs (9 atoms): from 21 s (275 k-points, light settings) to 54 s (275 k-points, spin-polarised, light settings) on 4 vCPUs (AMD EPYC), summing to 7.0 min.", "r²SCAN single point (9 atoms, 468 k-points, spin-polarised): 24 s on 16 vCPUs (AMD EPYC).", "r²SCAN relaxation, 2 runs (9 atoms, 160 k-points, spin-polarised, 4 steps): 23 to 25 s each on 16 vCPUs (AMD EPYC).", "r²SCAN single point with band energies (9 atoms, 468 k-points, bands at 100 k-points, spin-polarised): 37 s on 16 vCPUs (AMD EPYC).", "r²SCAN single point with density of states (9 atoms, 128 k-points, 1,024-point k-mesh for the density of states, spin-polarised): 22 s on 16 vCPUs (AMD EPYC).", "r²SCAN+SOC single point with density of states (9 atoms, 128 k-points, 1,024-point k-mesh for the density of states): 64 s on 16 vCPUs (AMD EPYC).", "Together these used 81 vCPU-minutes."]}}